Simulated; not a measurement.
{"formula": "GaZrMoO6", "space_group": "P4_2nm", "property": "magnetic ordering temperature, exchange couplings and magnons", "method": {"name": "r²SCAN+U (U = 2.7 eV on Mo) fit to collinear orders' energies, with a classical Monte Carlo", "program": "The DFT code and UppASD 6.0.2", "known_error": "On oxides and fluorides with a U it was mostly too low, and came within a quarter of the measured ordering temperature for 7 of 9 in our first test but only 1 of 11 in a second, where it gave 0.1 to 2 times the measured one, and it was far too high for a ferromagnetic iodide."}, "notes": ["These values belong to the calculated collinear order, which may well not be the real one, and another order would have others.", "The couplings are from the energies of collinear orders, with the relaxed crystal held. 14 runs were made, in cells of up to 36 atoms. The k-meshes have 24 to 75 points.", "The magnons are from linear spin-wave theory without anisotropy.", "The Curie–Weiss temperature is much rougher than an ordering temperature, and can have the wrong sign where couplings compete.", "A coupling's neighbours are the number of such pairs that an atom of its first site has, on average.", "With the same couplings, quantum spins S would have mean-field and Curie–Weiss temperatures (S + 1)/S times as large as these classical ones.", "With a U the couplings and magnons may still be too strong. Classical spins order too low, which can hide that in the temperature.", "The remaining notes are on the crystal's structure and ground state.", "The gap in r²SCAN+U may be too narrow, but a U on Mo or W can also open a gap in a crystal that is really a metal.", "r²SCAN+U can choose the wrong magnetic order, or give one to a crystal that really has none.", "A U can give moments to a compound with one d electron that really has none, as it does the metal SrVO₃, and VO₂, whose ions really pair."], "structure": {"cell": {"a": 4.663, "c": 9.373}, "sites": [["Ga", "2a", 0, 0, 0], ["Zr", "2a", 0, 0, 0.3385], ["Mo", "2a", 0, 0, 0.6686], ["O", "4c", 0.1868, 0.1868, 0.833], ["O", "4c", 0.2026, 0.2026, 0.5049], ["O", "4c", 0.2088, 0.2088, 0.1598]], "relaxed_in": "r²SCAN+U (U = 2.7 eV on Mo)", "starting_structure": "a calculated one from the Alexandria database"}, "values": {"neel_temperature_K": 14, "mean_field_temperature_K": 24, "curie_weiss_temperature_K": -28, "model_keeps_the_order": true, "magnon_bandwidth_meV": 15, "fastest_magnon_speed_km_per_s": 9.3, "slowest_magnon_speed_km_per_s": 3.8, "mean_spins_with_what_they_induce_μB": {"Mo": 1.0}, "chief_couplings": [{"pair": "Mo–Mo", "distance_Å": 4.66, "neighbours": 4, "spins": "parallel", "J_meV": 0.09}, {"pair": "Mo–Mo", "distance_Å": 5.73, "neighbours": 4, "spins": "opposed", "J_meV": -1.72}, {"pair": "Mo–Mo", "distance_Å": 5.73, "neighbours": 4, "spins": "opposed", "J_meV": 0.05}, {"pair": "Mo–Mo", "distance_Å": 6.59, "neighbours": 2, "spins": "parallel", "J_meV": -0.4}, {"pair": "Mo–Mo", "distance_Å": 9.37, "neighbours": 2, "spins": "parallel", "J_meV": -0.04}]}, "ground_state": {"method": "r²SCAN+U", "program": "dft", "energy_above_hull_meV_per_atom": 61, "magnetic_order": "antiferromagnetic"}, "notes_on_the_results": {"notes": ["They are fitted to E = −Σ J e·e over pairs of unit vectors, so a positive J favours parallel spins. There are 5 couplings, out to 9.4 Å, which take in those of longer bonds. The fit has no separate term for 4 bonds within that reach, the shortest at 6.59 Å, so their couplings are either missing or taken in by others. The fit misses the energies by 0.01 meV per spin, where those energies span 7.2 meV per spin.", "All of one atom's couplings add up to: Mo +6.18 meV. In such a sum each counts as positive where it favours this order. In the model, parallel spins lie 6.7 meV per spin above this order, with the structure held.", "In the model this order is stable against every small turn, so no spiral, canting or other order lies lower."]}, "run_times": {"this_property": ["r²SCAN+U single point, 9 runs (spin-polarised): from 14 s (18 atoms, 75 k-points) to 42 s (36 atoms, 32 k-points) on 4 vCPUs (AMD EPYC), summing to 4.5 min.", "r²SCAN+U single point, 5 runs (36 atoms, spin-polarised): from 18 s (24 k-points) to 26 s (36 k-points) on 16 vCPUs (AMD EPYC), summing to 1.9 min.", "UppASD, classical Heisenberg Monte Carlo temperature scan with the model's ground state and spin waves (2 spins and 16 couplings per cell, supercells of some thousands of spins): 21 s on 16 vCPUs (AMD EPYC).", "Together these used 53 vCPU-minutes."]}}